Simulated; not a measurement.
{"formula": "SrAl2O4", "space_group": "P6_3", "property": "lattice thermal conductivity", "of": {"temperature_K": 600}, "method": {"name": "the phonons' Boltzmann equation with three-phonon, four-phonon and isotope scattering, and wave-like tunnelling between branches, on forces from r²SCAN", "program": "The DFT code, phono3py 4.13 and FourPhonon 1.3, with our own scripts for the force constants", "known_error": "In our test of r²SCAN near 300 K on 7 crystals with such strongly damped phonons, it was typically a factor of 1.4 from the measured value, and mostly too low."}, "notes": ["The crystal is taken as perfectly ordered, and any mixing of its elements on one kind of site, as in a solid solution, would usually lower the conductivity, and greatly if their masses differ widely.", "The conductivity is a mean over directions, for the perfect lattice as it is at 0 K, whether or not that survives to this temperature.", "The force constants were fitted to the forces in 48 randomly displaced supercells, with Born charges found by perturbation theory with r²SCAN.", "The strongest bonds set the cubic forces' share, which says little of a loosely held atom.", "The carriers' medians are weighted by the heat that each mode carries, and that of the free path needn't be the product of the other two. These medians follow whichever modes still carry the heat, so more scattering can raise them.", "Branches are counted from the lowest at each wavevector.", "The phonons' mesh has 125 wavevectors, and a listed mode's share of the heat is that of all its equivalent wavevectors together. The modes nearest Γ also stand for the longer waves that the mesh misses, so their shares, and those of the lowest frequencies, depend on the mesh. The four-phonon rates are sampled at random, so the lifetime and share of a mode that is scattered mostly that way can be far off.", "Tunnelling between branches is in the conductivity, and is left out of the shares of the heat and of the medians.", "The grains' walls are taken to scatter every phonon. The values by axis within one grain have the bulk crystal's tunnelling.", "An element's sites are numbered in the order in which the structure lists them.", "Wavevectors q are in the reciprocal axes of the conventional cell.", "The remaining notes are on the crystal's structure and ground state.", "A real form can lie above another if it is made at high pressure or temperature. DFT can also misrank two forms, as r²SCAN puts rutile above anatase, and hcp Co above bcc.", "The gap in r²SCAN is typically 20 to 30% too narrow, by our tests."], "caution": "Some of these results are doubtful; see the notes after them.", "structure": {"cell": {"a": 8.905, "c": 8.401}, "sites": [["Sr", "2a", 0, 0, 0], ["Sr", "2b", "1/3", "2/3", 0.0163], ["Sr", "2b", "1/3", "2/3", 0.478], ["Al", "6c", 0.016, 0.3391, 0.3122], ["Al", "6c", 0.0201, 0.3364, 0.7045], ["O", "6c", 0.0935, 0.5514, 0.2397], ["O", "6c", 0.0948, 0.3677, 0.5079], ["O", "6c", 0.1113, 0.231, 0.2202], ["O", "6c", 0.2081, 0.418, 0.8214]], "relaxed_in": "r²SCAN", "starting_structure": "a calculated one from the Materials Project"}, "values": {"conductivity_W_per_m_K": 1.4, "conductivity_by_axis_W_per_m_K": {"a": 1.3, "b": 1.3, "c": 1.7}, "isotopically_pure_conductivity_W_per_m_K": 1.4, "conductivity_in_100_nm_grains_W_per_m_K": 1.4, "conductivity_by_axis_within_one_100_nm_grain_W_per_m_K": {"a": 1.3, "b": 1.3, "c": 1.6}, "frequency_below_which_heat_is_carried_in_100_nm_grains_cm-1": {"50%": 122, "90%": 604}, "percent_of_heat_by_the_lowest_three_branches_in_100_nm_grains": 32, "lattice_thermal_diffusivity_mm2_per_s": 0.52, "isochoric_heat_capacity_MJ_per_m3_K": 2.7, "heat_carriers": {"median_free_path_nm": 0.66, "median_speed_km_per_s": 1.8, "median_lifetime_ps": 0.42, "percent_of_heat_capacity_that_carries_half_the_heat": 3.9}, "frequency_below_which_heat_is_carried_cm-1": {"50%": 107, "90%": 600}, "percent_of_heat_by_frequency_cm-1": {"0 to 100": 49, "100 to 200": 10, "200 to 300": 10, "300 to 400": 10, "400 to 500": 5, "500 to 600": 6, "600 to 700": 5, "700 to 800": 3, "over 800": 3}, "percent_of_heat_by_branch": {"1": 11, "2": 20, "3": 4, "4": 8, "5": 2, "6": 1, "7 to 126": 55}, "modes_that_carry_the_most_heat": [{"branch": 2, "at": "q = (1/5, 0, 1/5)", "equivalent_wavevectors": 12, "frequency_cm-1": 41, "speed_km_per_s": 3.1, "lifetime_ps": 2.8, "percent_of_heat": 7.8}, {"branch": 2, "at": "q = (0, 0, 1/5)", "equivalent_wavevectors": 2, "frequency_cm-1": 30, "speed_km_per_s": 3.6, "lifetime_ps": 7.8, "percent_of_heat": 5.6}, {"branch": 2, "at": "q = (1/5, 0, 0)", "equivalent_wavevectors": 6, "frequency_cm-1": 31, "speed_km_per_s": 3.5, "lifetime_ps": 2.8, "percent_of_heat": 5.5}, {"branch": 1, "at": "q = (1/5, 0, 0)", "equivalent_wavevectors": 6, "frequency_cm-1": 29, "speed_km_per_s": 3.0, "lifetime_ps": 3.1, "percent_of_heat": 4.6}, {"branch": 4, "at": "q = (0, 0, 1/5)", "equivalent_wavevectors": 2, "frequency_cm-1": 47, "speed_km_per_s": 5.5, "lifetime_ps": 1.9, "percent_of_heat": 3.1}, {"branch": 1, "at": "q = (1/5, 0, 1/5)", "equivalent_wavevectors": 12, "frequency_cm-1": 38, "speed_km_per_s": 2.6, "lifetime_ps": 1.5, "percent_of_heat": 3.0}, {"branch": 4, "at": "q = (1/5, 0, 0)", "equivalent_wavevectors": 6, "frequency_cm-1": 54, "speed_km_per_s": 4.5, "lifetime_ps": 0.8, "percent_of_heat": 2.7}, {"branch": 1, "at": "q = (0, 0, 1/5)", "equivalent_wavevectors": 2, "frequency_cm-1": 26, "speed_km_per_s": 3.0, "lifetime_ps": 3.0, "percent_of_heat": 1.5}], "heat_capacity_weighted_anharmonic_linewidth_percent_of_frequency": 7.3, "cubic_forces_at_classical_thermal_displacements_percent_of_harmonic": 21, "four_phonon_percent_of_heat_carrying_phonons_scattering": 23, "tunnelling_percent_of_conductivity": 73}, "ground_state": {"method": "r²SCAN", "program": "dft", "energy_above_hull_meV_per_atom": 7, "magnetic_order": "none"}, "notes_on_the_results": {"notes": ["The conductivity would be 10% higher without four-phonon scattering, and unchanged in the relaxation-time approximation.", "Our own correction for the longest sound waves, which phono3py's mesh samples poorly, gives 4% of the conductivity.", "Tunnelling isn't calculated again for the mean values without four-phonon scattering, with one isotope of each element and in grains, but is held at 1.0 W/(m K).", "By the fitted force constants, the lowest optical mode at Γ is 47 cm⁻¹, with 48% of its kinetic energy on O (25% on O2 and 14% on O1) and 46% on Sr (32% on Sr3 and 11% on Sr2); and the lowest mode of the waves that double the cell, at A, is 44 cm⁻¹, with 53% of its kinetic energy on O (24% on O4 and 12% on O3), 32% on Sr (14% on Sr3 and 14% on Sr1) and 16% on Al (10% on Al1).", "At 600 K its phonons are strongly damped. Heat then also shifts their frequencies, which is left out, and can change the value by a third or more.", "A separate calculation of its harmonic spectrum, by frozen waves, found no imaginary mode at its own wavevectors.", "The remaining notes are on the crystal's structure and ground state.", "The crystal lies 7 meV per atom above another structure of this formula, a measured one (COD 2002284) in space group P2_1."]}, "run_times": {"this_property": ["Drawing of randomly displaced supercells: 4 s on 4 vCPUs (Intel Xeon).", "r²SCAN single point, 52 runs: from 8 s (126 atoms, 2 k-points) to 43 s (210 atoms, 4 k-points) on 16 vCPUs (AMD EPYC), summing to 17 min.", "r²SCAN DFPT permittivity and Born charges with their ground state (42 atoms, 3×3×3 k-mesh, further k-points of its own for the field's response): 41 s on 16 vCPUs (AMD EPYC).", "phono3py and FourPhonon, phonon Boltzmann transport with three-phonon scattering and randomly sampled four-phonon processes, after a fit of force constants to given forces (42 atoms, 125 three-phonon q-points): 7.9 min on 16 vCPUs (Intel Xeon).", "Together these used 6.8 vCPU-hours."]}}